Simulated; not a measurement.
{"formula": "Mg6Se5S", "space_group": "C2/m", "property": "point defect", "of": {"defect": "Br on Se's site", "site": ["Se", "4g", 0, 0.3331, 0]}, "method": {"name": "r²SCAN supercell at one k-point, searched from several starting structures in PBEsol, corrected for its size, and set against HSE06's band edges", "program": "VASP 6.6.1, with our DFT code for the band edges and the permittivity, and pydefect 0.10.1 for the correction", "known_error": "Twenty donors' levels were 0.15 eV from measured ones on average, but the seven deeper than 0.1 eV were 0.4 off and the worst 1.4; formation energies were 0.5 eV off for Schottky and Frenkel pairs, nearly all in halides, and a like calculation of neutral oxygen vacancies was 0.8 eV off."}, "notes": ["Charges from +1 to −1 were calculated, in a supercell of 48 atoms whose images lie 10.2 Å apart. There, at one mean-value k-point, away from Γ, VASP relaxed twelve defect structures with PBEsol, and then, with r²SCAN, the best at each charge that the defect held. A relaxation stops, often at its first step in the second functional, once it is predicted to gain under 4 meV more in the first or 8 meV in the second, and that gain is counted. One that runs out of steps may have up to 50 meV left. The size correction (after Kumagai and Oba) uses a static permittivity of 17.1 to 17.2 by axis. Of three sites it is on the one that is lowest at a charge of +1, by 0.00 and 0.07 eV in PBEsol. Its other charges were started only there, and on another site its levels may differ.", "Aligned by the mean electrostatic potential, HSE06's valence-band top lies 0.34 eV below r²SCAN's, and its conduction-band bottom 0.10 eV below r²SCAN's, whose gap is 2.54 eV with the supercell's settings. Unless it is said below, a deep level stays put while those edges move, so its depth changes by that edge's shift.", "The remaining notes are on the crystal's structure and ground state.", "The gap in r²SCAN is typically 20 to 30% too narrow, by our tests."], "caution": "Some of these results are doubtful; see the notes after them.", "structure": {"cell": {"a": 6.65, "b": 11.519, "c": 6.648, "beta": 109.47}, "sites": [["Mg", "4i", 0.2573, 0, 0.7463], ["Mg", "8j", 0.2447, 0.3375, 0.7469], ["Se", "2a", 0, 0, 0], ["Se", "4g", 0, 0.3331, 0], ["Se", "4h", 0, 0.1669, 0.5], ["S", "2d", 0, 0.5, 0.5]], "relaxed_in": "r²SCAN", "starting_structure": "a calculated one from the Alexandria database"}, "values": {"host_band_gap_eV": 2.78, "stable_charges": [1, 0], "further_charges_may_be_stable": true, "transition_levels": [{"charges": "+1/0", "above_valence_band_eV": 2.76, "below_conduction_band_eV": 0.01, "kind": "shallow donor"}], "formation_energy_with_fermi_level_at_valence_band_top_eV": {"+1": -1.98, "0": 0.78}, "formation_energy_with_fermi_level_in_mid_gap_eV": -0.59, "growth_for_these_energies": {"favours_the_defect": "most", "chemical_potentials_from_elements_at_0_K_eV": {"Br": -2.57, "Se": -2.95}, "in_equilibrium_with": ["the phases into which the crystal would decompose, in its place", "elemental Mg", "solid MgSe from the Materials Project", "solid MgBr₂ from the Materials Project"]}}, "ground_state": {"method": "r²SCAN", "program": "our DFT code", "energy_above_hull_meV_per_atom": 16, "magnetic_order": "none"}, "notes_on_the_results": {"notes": ["The level (+1/0) is shallow: no deeper state of its electron was found by a search that began in PBEsol, and a hydrogen-like model with a calculated band mass of 0.31 free-electron masses binds it by roughly 0.014 eV.", "At a charge of +1, it has 6 Mg at 2.84 to 2.95 Å, where Se had 6 Mg at 2.70 to 2.77 Å.", "These energies put the crystal 16 meV per atom above its competing phases of other formulas, which is within the functional's error, so it is taken as level with them, which narrows the chemical potentials' range or fixes them.", "At a charge of −1 the extra electrons spread widely from each of the search's usual starting structures that settled in PBEsol, whose conduction band lies too low. So four distorted starting structures were relaxed again at a k-point where that band lies 0.42 eV higher. None gave a settled structure with those electrons localised in the gap. A DX centre isn't ruled out.", "Br₂ is taken as no richer than at 1000 K and 1 bar, and all else is at 0 K. With the Fermi level less than 1.98 eV above the valence-band top its energy is below zero, so it would form until it had pushed the Fermi level back.", "Only the nearest neighbours are listed, so longer bonds may be left out. HSE06 often makes so wide a gap too narrow, by a few tenths of an eV or, in the widest, by over 2 eV, so levels may lie further from one edge or both than is given, and one just inside the true gap may be missed. The edges' error also passes into the formation energies of charged states, and of those with a shallow or localised carrier."]}, "run_times": {"this_property": ["Our DFT code, r²SCAN single point (12 atoms, 36 k-points): 6 s on 4 vCPUs (AMD EPYC).", "Our DFT code, HSE06 single point with band energies (12 atoms, 36 k-points, bands at 2 k-points): 66 s on 16 vCPUs (AMD EPYC).", "Our DFT code, r²SCAN single point with band energies (12 atoms, 100 k-points, bands at 4 k-points): 13 s on 4 vCPUs (AMD EPYC).", "Our DFT code, r²SCAN DFPT Γ-point phonons, permittivity and Born charges with their ground state (12 atoms, 4×4×4 k-mesh, further k-points of its own for the field's response): 51 s on 16 vCPUs (AMD EPYC).", "pydefect, finite-size charge corrections, 11 runs: 2 s each on 4 vCPUs, summing to 22 s.", "Its runs, timed or not, include those on the perfect crystal, and any on an element, but not those behind its hull of competing phases."]}}